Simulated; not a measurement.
{"formula": "TiMoAuAl", "space_group": "Pmmm", "property": "relaxed structure and formation energy", "method": {"name": "r²SCAN", "program": "our DFT code", "known_error": "On alloys and other crystals with few anions or none in our tests, it missed measured formation enthalpies by 0.05 eV per atom and volumes by 1.5% on average. Its competing phases and elements may have used any of our builds. Put on one zero, their energies agreed within 0.13 meV per atom in nine of ten, but about one magnetic run in fifty ended in another state."}, "notes": ["A learned potential took the relaxation's first steps, and DFT finished it. No distortion of lower symmetry was looked for, except any that an order of spins or orbitals brings, so the crystal may be unstable against one.", "The values with spin–orbit coupling rest on a further run, with no atom moved. All the others leave it out. In our tests on six compounds, our DFT code and VASP differed by 0.01 eV per atom on average in the coupling's effect on the formation energy.", "The hull is built from a list of measured and predicted phases of these elements, in the same method. Most of those were relaxed by a learned potential and then loosely by DFT, which in a few left the potential's cell as it was.", "In our tests the cohesive energies of 22 transition metals missed by 0.4 eV per atom on average, and a compound carries its elements' errors in proportion.", "The states at the Fermi level are averaged over about 0.1 eV.", "Our list of phases has no other structure of this formula, so none was compared."], "structure": {"cell": {"a": 3.423, "b": 4.107, "c": 4.429}, "sites": [["Ti", "1a", 0, 0, 0], ["Mo", "1f", 0.5, 0.5, 0], ["Au", "1d", 0.5, 0, 0.5], ["Al", "1g", 0, 0.5, 0.5]], "relaxed_in": "r²SCAN", "before_relaxation": {"source": "a calculated one from the Alexandria database", "space_group": "Pmmm", "cell": {"a": 3.44, "b": 4.137, "c": 4.452}, "sites": [["Ti", "1a", 0, 0, 0], ["Mo", "1f", 0.5, 0.5, 0], ["Au", "1d", 0.5, 0, 0.5], ["Al", "1g", 0, 0.5, 0.5]]}}, "values": {"formation_energy_eV_per_atom": -0.405, "energy_above_hull_meV_per_atom": 37, "cohesive_energy_eV_per_atom": 4.74, "band_gap_eV": 0.0, "states_at_fermi_level_per_eV_per_atom": 0.58, "unenhanced_sommerfeld_coefficient_mJ_per_K2_per_mol_of_atoms": 1.38, "density_g_per_cm3": 9.81, "volume_Å3_per_atom": 15.57, "magnetic_order": "none", "formation_energy_with_spin_orbit_eV_per_atom": -0.431, "band_gap_with_spin_orbit_eV": 0.0, "states_at_fermi_level_with_spin_orbit_per_eV_per_atom": 0.56, "dimensions_of_bonding": 3, "is_polar": false, "nearest_neighbours_Å": {"Au–Al": 2.67, "Ti–Mo": 2.67}, "neighbours": {"Ti": "4 Mo at 2.67 Å, 4 Au at 2.80 Å, 4 Al at 3.02 Å and 2 Ti at 3.42 Å", "Mo": "4 Ti at 2.67 Å, 4 Al at 2.80 Å and 4 Au at 3.02 Å", "Au": "4 Al at 2.67 Å, 4 Ti at 2.80 Å and 4 Mo at 3.02 Å", "Al": "4 Au at 2.67 Å, 4 Mo at 2.80 Å and 4 Ti at 3.02 Å"}, "shortest_distances_of_other_pairs_Å": {"Mo–Mo": 3.42, "Au–Au": 3.42, "Al–Al": 3.42}, "lowest_mixture_of_other_formulas": [{"formula": "TiAuAl", "space_group": "P6_3/mmc", "share_of_atoms": 0.5, "formation_energy_eV_per_atom": -0.555, "structure_is_from": "the Materials Project"}, {"formula": "Mo3Al", "space_group": "Pm-3n", "share_of_atoms": 0.333, "formation_energy_eV_per_atom": -0.257, "structure_is_from": "the Materials Project"}, {"formula": "TiAu", "space_group": "Pmma", "share_of_atoms": 0.167, "formation_energy_eV_per_atom": -0.478, "structure_is_from": "the Materials Project"}], "energy_above_that_mixture_meV_per_atom": 37}, "notes_on_the_results": {"notes": ["The formation energy is relative to ω-Ti (lower in r²SCAN than its usual form), bcc Mo, fcc Au and fcc Al.", "No lower state came from starting with parallel or opposed spins."]}, "run_times": {"relaxation_and_ground_state": ["The learned potential PET-MAD, first guess at the structure, which DFT may not use (4 atoms): 10 s on 4 vCPUs (Intel Xeon).", "Our DFT code, r²SCAN single point, 11 runs: from 6 s (4 atoms, 160 k-points, spin-polarised) to 16 s (8 atoms, 252 k-points, spin-polarised, light settings) on 4 vCPUs (AMD EPYC), summing to 1.9 min.", "Our DFT code, r²SCAN relaxation (4 atoms, 630 k-points, 5 steps): 14 s on 4 vCPUs (AMD EPYC).", "Our DFT code, r²SCAN relaxation (4 atoms, 3,388 k-points, 5 steps): 15 s on 16 vCPUs (AMD EPYC).", "Our DFT code, r²SCAN single point with band energies (4 atoms, 672 k-points, bands at 559 k-points): 12 s on 4 vCPUs (AMD EPYC).", "Our DFT code, r²SCAN single point with density of states (4 atoms, 2,662 k-points): 23 s on 4 vCPUs (AMD EPYC).", "Our DFT code, r²SCAN+SOC single point with density of states (4 atoms, 2,662 k-points): 22 s on 16 vCPUs (AMD EPYC).", "Together these used 21 vCPU-minutes."]}}